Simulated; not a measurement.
{"formula": "ZnNiHfO4", "space_group": "Imma", "property": "altermagnetism and spin splitting", "method": {"name": "r²SCAN+U (U = 2.4 eV on Ni)", "program": "dft", "known_error": "Its classing of a given order agreed with a second analysis for all 137 antiferromagnets in our tests, so it is as sure as the calculated order and structure."}, "notes": ["The values leave out spin–orbit coupling.", "The remaining notes are on the crystal's structure and ground state.", "In our tests on oxides of divalent Mn or Ni, the gap in r²SCAN with a U was mostly too narrow, by up to 1.8 eV.", "r²SCAN+U can choose the wrong magnetic order, or give one to a crystal that really has none."], "values": {"is_altermagnet": false, "largest_spin_moment_within_a_sphere_μB": 1.69, "best_other_order_less_best_altermagnet_meV_per_magnetic_atom": -9.4}, "structure": {"cell": {"a": 5.993, "b": 6.284, "c": 8.55}, "sites": [["Zn", "4e", 0, 0.25, 0.6359], ["Ni", "4c", 0.25, 0.25, 0.25], ["Hf", "4a", 0, 0, 0], ["O", "8h", 0, 0.0179, 0.2414], ["O", "8i", 0.2306, 0.25, 0.0014]], "relaxed_in": "r²SCAN+U (U = 2.4 eV on Ni)", "starting_structure": "a calculated one from the Alexandria database"}, "ground_state": {"method": "r²SCAN+U", "program": "dft", "energy_above_hull_meV_per_atom": 65, "magnetic_order": "antiferromagnetic"}, "notes_on_the_results": {"notes": ["In the calculated order, spins are parallel out to 3.00 Å, and opposed in all of the Ni–Ni pairs at 5.31 Å and in none at 5.99 Å. The real crystal's pattern can be another.", "It isn't an altermagnet, since a translation takes one spin's atoms to the other's, which makes the two spins' bands the same at every k-point. Of the orders that were searched, the best altermagnet lies 9.4 meV per Ni higher. That compares the best order of each sort on the structure and k-points of the search's rougher runs, and so leaves out what each gains by relaxing."]}}